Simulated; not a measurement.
{"formula": "V3GeC", "space_group": "Cmcm", "property": "dilute substitutional solute", "of": {"solute": "As"}, "method": {"name": "r²SCAN supercell, relaxed in a fixed cell and corrected for its strain", "program": "dft", "known_error": "In pure non-magnetic metals, plain r²SCAN missed 22 measured heats of solution by 0.13 eV on average and up to 0.5, 32 changes of volume by 0.6 Å³ and up to 3.8, with transition metals' the worst, and 18 bindings with a vacancy by 0.07 eV and up to 0.2, and all three heats at saturation were 0.3 to 0.7 eV too high; no compound was checked."}, "notes": ["One atom of As took the place of one of Ge or C or V in a supercell of 80 atoms that repeats every 9.9 Å, and the atoms were relaxed in the fixed cell. Each of four unlike sites was calculated.", "An element's sites are numbered in the order in which the structure lists them."], "values": {"replaces": "Ge", "heat_of_solution_from_its_element_eV": -1.01, "chemical_potential_of_the_replaced_atom_for_that_heat_from_its_element_eV": -0.7, "heat_of_solution_at_saturation_eV": 0.11, "change_of_volume_Å3_per_solute_atom": -0.1}, "structure": {"cell": {"a": 3.058, "b": 9.949, "c": 7.819}, "sites": [["V", "4c", 0, 0.0413, 0.25], ["V", "8f", 0, 0.3702, 0.0484], ["Ge", "4c", 0, 0.7438, 0.25], ["C", "4a", 0, 0, 0]], "relaxed_in": "r²SCAN", "starting_structure": "a calculated one from the Materials Project"}, "ground_state": {"method": "r²SCAN", "program": "dft", "energy_above_hull_meV_per_atom": 0, "magnetic_order": "none"}, "notes_on_the_results": {"notes": ["Its heat of solution on Ge is −1.01 eV, counted from black As (space group Cmce, not its usual form), so dissolving it gives off heat. That is for the growth of the host that favours the solute most, with a chemical potential, counted from the element at 0 K, of −0.70 eV for Ge, in equilibrium with solid V₁₀Ge₆C (structure by analogy) and solid V₂C (structure by analogy). The heat would be 2.25 eV on C, 4.08 eV on V1 and 4.34 eV on V2, in the growth that favours each. So those differences needn't be site preferences. The As prefers the site of Ge to that of C by 3.26 eV where the host is grown poorest in Ge or C, and the site of Ge to that of C by 3.28 eV where it is poorest in V. At saturation the heat on Ge is 0.11 eV, with chemical potentials, counted from the elements at 0 K, of −0.99 eV for As and −0.58 eV for Ge, in equilibrium with solid V₆C₅ from the Materials Project, solid V₁₀Ge₆C (structure by analogy) and solid V₃As from the Materials Project. That heat depends on how stable solid V₁₀Ge₆C really is, for which only a predicted structure was used. The higher the heat at saturation, the less dissolves.", "With the As on Ge, relaxing moves the nearest atoms: 9 V by 0.01 Å inwards on average. The As stays on the site, and as nearest neighbours has 9 V at 2.51 to 3.02 Å. By the cell's stress and the host's bulk modulus, each atom of As would hardly change the crystal's volume, by −0.1 Å³. This state has no moments, and no run started with one on the solute.", "On C the As would change the volume by +15.3 Å³, and has 6 V at 2.25 to 2.29 Å. On V1 it would change the volume by +5.4 Å³, and has 2 C at 2.08 Å. On V2 it would change the volume by +6.2 Å³, and has 2 C at 2.14 Å.", "No site between the atoms was calculated. Each cell was relaxed again after the As had been pushed 0.3 Å off its place, so that no symmetry could hold it. That gained no more than 0.02 eV. A lower form may still have been missed. Zero-point motion and the entropy of vibrations are left out."]}, "run_times": {"this_property": ["Choice of a supercell: 3 s on 16 vCPUs (AMD EPYC).", "r²SCAN single point (10 atoms, 1,200 k-points): 4 s on one H100 GPU.", "r²SCAN single point, 10 runs: from 37 s (10 atoms, 1,200 k-points) to 3.7 min (80 atoms, 150 k-points) on 16 vCPUs (AMD EPYC), summing to 24 min.", "r²SCAN relaxation in a fixed cell, 12 runs (80 atoms, 3×3×3 k-mesh): from 51 s (5 steps) to 3.8 min (6 steps) on 16 vCPUs (AMD EPYC), summing to 23 min.", "Together these used 13 vCPU-hours and 4 s of an H100.", "Its runs, timed or not, include those on the perfect crystal, but not any shared ones behind its elements' energies and its competing phases."]}}